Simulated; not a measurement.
{"title": "Later ligand exchange, on amorphous InGaZnO₄ with 6.9 OH per nm²: first AlMe₂Cl monomer binds at O–H and loses Me as CH₄; and in this step the grafted group loses Me as CH₄ to another O–H", "sort": "later ligand exchange", "process": "Steps of this sort occur in a precursor's half-cycle of atomic layer deposition. These molecules and this surface are one of many combinations that were calculated for comparison, and need not be a working process.", "equation": "O–H* + O–AlMeCl* → (O)₂AlCl* + CH₄", "notation": "A star marks what is bound to the surface. The atoms before a grafted atom count the surface's hydrogens that its ligands have taken, and it may be bonded to more. Me is methyl.", "surface": "amorphous InGaZnO₄ with 6.9 OH per nm², carrying the product of O–H* + AlMe₂Cl → O–AlMeCl* + CH₄. Its Al atom is bonded to one O and one OH of the face's own", "molecules": ["AlMe₂Cl, chlorodimethylaluminium (DMAC)", "CH₄, methane"], "series": [{"series": "on several surfaces: first AlMe₂Cl monomer binds at X–H and loses Me as CH₄; and in this step the grafted group loses Me as CH₄ to another X–H", "what_changes": "the surface", "here": "amorphous InGaZnO₄ with 6.9 OH per nm²"}, {"series": "on amorphous InGaZnO₄ with 6.9 OH per nm²: first a precursor of Al binds at O–H and loses Me as CH₄; and in this step the grafted group loses Me as CH₄ to another O–H", "what_changes": "the rest of the precursor", "here": "AlMe₂Cl monomer"}, {"series": "on amorphous InGaZnO₄ with 6.9 OH per nm²: AlMe₂Cl monomer loses one Me after another, the first as it arrives from the gas", "what_changes": "the number of ligands already lost", "here": 1}], "method": {"slab": "The slab was cut from a glass that the learned potential PET-MAD-S 1.6 quenched from the melt, and that r²SCAN+rVV10 relaxed to zero stress. Its lower part is held, and carries three split water molecules. That potential placed the water, and annealed the slab, and r²SCAN+rVV10 then chose among several forms. This is one patch of 1.2 nm² of one glass, whose sites differ from each other and from other patches'. For this record DFT relaxed all but the 49 held atoms of the slab's 110 (AlGa₁₂In₁₂Zn₁₂CH₁₆O₅₅Cl), in a periodic cell of 10.83 by 10.76 Å at 88° (1.16 nm²) that is 27.5 Å high.", "dft": "Plane-wave PAW DFT in our DFT code, with a cutoff of 540 eV (around which the plane waves fade out), the Γ point alone, Gaussian smearing of 0.01 eV and a dipole correction. Each gas is one molecule in a box, at the same cutoff. Structures were converged on r²SCAN+rVV10's own forces, to 0.03 eV/Å unless a doubt says otherwise, by our optimiser, in which a learned potential only chooses the next point. Each energy is then a single point with a search for lower electronic states, magnetic ones included. The values in HSE06-D3(BJ), rev-vdW-DF2, RPBE and ωB97M-V are such single points on r²SCAN+rVV10's structures, and not those methods' own minima or saddles. RPBE has no dispersion term, so can put a state that dispersion binds, as it does a large adsorbed molecule, far too high.", "search": "Paths were searched with the potential PET-MAD (PET-MAD-S 1.6, learned from r²SCAN without spin), with D3(BJ) added. From 8 choices of reacting atoms it relaxed 224 poses with the bonds half made, tried to climb from 37 of them to saddles, and drove the bonds from 20 other starts, and found 29 paths, repeats included. The choices were of these sorts: at an OH bonded to one Al and one In, with that group's own hydrogen; at an OH bonded to two Zn, with that group's own hydrogen; at an OH bonded to one Ga and one In, with that group's own hydrogen; at an OH bonded to one Ga and one In, with the proton of a neighbour, an OH bonded to one Ga and one In; at an OH bonded to one Al and one In, with the proton of a neighbour, an OH bonded to one Ga and one In; at an O atom bonded to two In and one Zn, with the proton of a neighbour, an OH bonded to one Ga and one In. A second learned potential made 178 further searches for saddles. 5 of the lowest paths were then tried in DFT. The record gives one that runs downhill from the gas if there is one, and otherwise the lowest, preferring those without side reactions. Each saddle has a negative curvature in DFT, and was followed down on both sides. A lower path, or another reaction altogether, may exist.", "zero_point_terms": "They are harmonic, from the vibrations of 10 atoms at and around the reacting bonds, with all the others held. Each is for r²SCAN+rVV10's own states, and needn't suit a method whose value is between others."}, "known_errors": ["This sort of step missed our check against measurements. Against 4 measured apparent activation energies, of silanes with silica's OH and of water with Al–CH₃, with zero-point terms added, r²SCAN+rVV10 was off by 0.27 eV on average (31% of their mean size), and too low in 2. On the same structures the error was 0.26 eV (30%) in HSE06-D3(BJ), 0.28 eV (33%) in rev-vdW-DF2, 0.48 eV (56%) in RPBE. Of 5 differences over 0.3 eV between those cases, r²SCAN+rVV10 had the right sign in 3, and was off by 0.45 eV (55%) on average. One reference was measured in supercritical CO₂, and one is our slope through two measured rates. No barrier of a metal precursor, or on a nitride, was checked. As a rough test of energies, one molecule's ligand exchanges in r²SCAN+rVV10 released this share of a whole cycle's measured heat, which includes the film's condensation: 72% for Al₂O₃.", "In 97 random steps of this kind, searched with one potential, a second search with twice the tries found a path more than 0.1 eV lower, or one with no barrier, in 16, where barriers averaged 0.9 eV. Three slower ones hadn't ended, and neither search can find a mechanism that wasn't among its routes.", "On our structures, mostly of non-metals, VASP's single points repeated 133 of r²SCAN+rVV10's barriers to 0.008 eV on average (1% of their mean size), and 159 reaction energies to 0.012 eV (1%). A finer k-mesh moved such values by under 0.01 eV on average (under 1%), and by 0.17 eV at most.", "Energies are electronic ones, extrapolated to no smearing, with no zero-point, thermal or entropy terms and no spin–orbit coupling. They hold for this slab and coverage, and the slab's size wasn't varied for this case."], "reacting_bonds": {"site_and_mechanism": "at an OH bonded to one Al and one In, with that group's own hydrogen", "bonds_to_form": ["H95–C106"], "bonds_to_break": ["O100–H95", "Al105–C106"]}, "outcome": "One saddle was found on the path.", "values": [{"quantity": "barrier", "definition": "The energy of the saddle less that of the surface before the step. The path itself starts 0.19 eV above the latter, and no barrier between those two was calculated.", "eV": {"r²SCAN+rVV10": 1.3, "HSE06-D3(BJ)": 1.33, "rev-vdW-DF2": 1.25, "RPBE": 1.09, "ωB97M-V": 1.45}, "agreement": "The slab's 4 methods with dispersion span 0.20 eV, or 15% of r²SCAN+rVV10's value.", "zero_point_term_to_add_eV": {"r²SCAN+rVV10": -0.12}}, {"quantity": "reverse barrier", "definition": "The energy of the saddle less that of the path's end.", "eV": {"r²SCAN+rVV10": 0.92, "HSE06-D3(BJ)": 0.92, "rev-vdW-DF2": 0.92, "RPBE": 1.05, "ωB97M-V": 1.08}, "agreement": "The slab's 4 methods with dispersion span 0.16 eV, or 17% of r²SCAN+rVV10's value.", "zero_point_term_to_add_eV": {"r²SCAN+rVV10": -0.11}}, {"quantity": "reaction energy", "definition": "The energy of the products apart less that of the surface before the step. It's negative where the step releases energy. The surface after was relaxed from this path's end, and may not be in its lowest form.", "eV": {"r²SCAN+rVV10": 0.6, "HSE06-D3(BJ)": 0.62, "rev-vdW-DF2": 0.45, "RPBE": -0.12, "ωB97M-V": 0.56}, "agreement": "The slab's 4 methods with dispersion agree on the sign, and span 0.17 eV, or 28% of r²SCAN+rVV10's value. RPBE, without dispersion, has the opposite sign to r²SCAN+rVV10.", "zero_point_term_to_add_eV": {"r²SCAN+rVV10": -0.05}}, {"quantity": "reaction energy to the lowest product found", "definition": "The same equation's energy, to the lowest product of a separate search over sites and conformers, which a learned potential proposed and DFT relaxed. No path to that product was calculated. This case's series take this value. Its route or site, before it relaxed: at an O atom bonded to two In and one Zn, with the proton of a neighbour, an OH bonded to one Ga and one In. In it O68 is bonded to Al105, Zn75 and In63; O76 is bonded to Ga65 and In63; Al105 is bonded to O94, O100, O68 and Cl110.", "eV": {"r²SCAN+rVV10": 0.06, "HSE06-D3(BJ)": 0.06, "rev-vdW-DF2": -0.03, "RPBE": -0.39, "ωB97M-V": 0.11}, "agreement": "The slab's 4 methods with dispersion lie on both sides of zero, and span 0.14 eV. RPBE, without dispersion, has the opposite sign to r²SCAN+rVV10."}, {"quantity": "reaction energy before anything leaves", "definition": "The energy of the path's end less that of the surface before the step.", "eV": {"r²SCAN+rVV10": 0.38, "HSE06-D3(BJ)": 0.41, "rev-vdW-DF2": 0.33, "RPBE": 0.05, "ωB97M-V": 0.37}, "agreement": "The slab's 4 methods with dispersion agree on the sign, and span 0.08 eV, or 21% of r²SCAN+rVV10's value. RPBE, without dispersion, has the same sign as r²SCAN+rVV10.", "zero_point_term_to_add_eV": {"r²SCAN+rVV10": -0.01}}, {"quantity": "desorption energy of what leaves", "definition": "The energy of the products apart less that of the path's end. It includes the surface's relaxation afterwards, and no barrier to it was searched for.", "eV": {"r²SCAN+rVV10": 0.22, "HSE06-D3(BJ)": 0.21, "rev-vdW-DF2": 0.12, "RPBE": -0.16, "ωB97M-V": 0.19}, "agreement": "The slab's 4 methods with dispersion agree on the sign, and span 0.10 eV, or 45% of r²SCAN+rVV10's value. RPBE, without dispersion, has the opposite sign to r²SCAN+rVV10.", "zero_point_term_to_add_eV": {"r²SCAN+rVV10": -0.05}}], "rate_constants": {"about": "log₁₀ of rates in s⁻¹ over one saddle at one site, by harmonic transition-state theory. Each takes its method's energies, and r²SCAN+rVV10's quantum vibrations of the atoms that the zero-point terms cover, with those under 50 cm⁻¹ raised to that. The spread is that of the methods with dispersion. It isn't the whole error, since tunnelling, other paths, anharmonic motion and the other atoms' entropy are left out. None is given where a barrier is too low for the theory, or from a molecule that the method binds by under 3kT. They haven't been checked against measurements, and aren't rates of growth or etching.", "tables": [{"of": "From the surface before the step over the saddle.", "rates": [{"celsius": 100, "log10_per_second": {"r²SCAN+rVV10": -2.8, "HSE06-D3(BJ)": -3.2, "rev-vdW-DF2": -2.1, "RPBE": 0.0, "ωB97M-V": -4.8}, "spread_in_decades": 2.7}, {"celsius": 200, "log10_per_second": {"r²SCAN+rVV10": 0.7, "HSE06-D3(BJ)": 0.3, "rev-vdW-DF2": 1.2, "RPBE": 2.9, "ωB97M-V": -1.0}, "spread_in_decades": 2.2}, {"celsius": 300, "log10_per_second": {"r²SCAN+rVV10": 2.9, "HSE06-D3(BJ)": 2.6, "rev-vdW-DF2": 3.4, "RPBE": 4.8, "ωB97M-V": 1.6}, "spread_in_decades": 1.8}, {"celsius": 400, "log10_per_second": {"r²SCAN+rVV10": 4.5, "HSE06-D3(BJ)": 4.3, "rev-vdW-DF2": 4.9, "RPBE": 6.1, "ωB97M-V": 3.4}, "spread_in_decades": 1.5}]}, {"of": "Backwards from the path's end over the saddle. The molecule can desorb instead, so this doesn't rank gases by how readily they react.", "rates": [{"celsius": 100, "log10_per_second": {"r²SCAN+rVV10": 0.7, "HSE06-D3(BJ)": 0.6, "rev-vdW-DF2": null, "RPBE": null, "ωB97M-V": -1.6}}, {"celsius": 200, "log10_per_second": {"r²SCAN+rVV10": 2.9, "HSE06-D3(BJ)": 2.9, "rev-vdW-DF2": null, "RPBE": null, "ωB97M-V": 1.2}}, {"celsius": 300, "log10_per_second": {"r²SCAN+rVV10": 4.4, "HSE06-D3(BJ)": 4.4, "rev-vdW-DF2": null, "RPBE": null, "ωB97M-V": null}}]}]}, "states": {"about": "All of these are r²SCAN+rVV10's, unless a key names another method. An atom's number is its place in the cell, and a bonded neighbour is any atom within about 1.3 times the sum of the covalent radii, which at a saddle can be a mere contact. Energies count from the surface before the step, with any arriving gas far away. An imaginary wavenumber is from DFT's curvature along a direction that the optimiser's model gave, so its size is a lower limit. Stiff vibrations are the harmonic ones above 1300 cm⁻¹, of the atoms around the reacting bonds alone. A slab's gap and edges are those of the whole thin slab at its k-points, surface states and underside included, so they aren't the material's own. Where a molecule has no bound empty level, its LUMO is a state of its box. The dipole is the whole cell's, and is positive where its positive end is on top.", "in_order": [{"state": "the surface before the step", "is": "a minimum", "energy_eV": 0.0, "lengths_Å": {"H95–C106": 3.88, "O100–H95": 1.0, "Al105–C106": 1.94}, "stiff_vibrations_per_cm": [1447, 1449, 3017, 3090, 3093, 3123], "bonded_neighbours_Å": {"H95": "O100 1.00", "O100": "H95 1.00, Al105 1.80, In63 2.18", "Al105": "O94 1.74, O100 1.80, C106 1.94, Cl110 2.30", "C106": "H109 1.09, H107 1.09, H108 1.09, Al105 1.94"}, "bader_charges_e": {"H95": 0.62, "O100": -1.43, "Al105": 2.49, "C106": -0.73}, "gap_eV": {"r²SCAN+rVV10": 2.09, "HSE06-D3(BJ)": 3.04}, "band_edges_from_the_vacuum_eV": {"r²SCAN+rVV10": {"highest_filled": -6.82, "lowest_empty": -4.73}, "HSE06-D3(BJ)": {"highest_filled": -7.5, "lowest_empty": -4.46}}, "dipole_e_Å": -0.87}, {"state": "the path's start", "is": "a minimum", "energy_eV": 0.19, "lengths_Å": {"H95–C106": 3.03, "O100–H95": 0.96, "Al105–C106": 1.95}, "other_bonds_since_the_reactants": "In63–Cl110 parted"}, {"state": "the saddle", "is": "a saddle", "energy_eV": 1.3, "lengths_Å": {"H95–C106": 1.43, "O100–H95": 1.26, "Al105–C106": 2.12}, "angles_deg": {"O100–H95–C106": 153, "Al105–C106–H95": 55}, "imaginary_wavenumber_per_cm": 1313, "stiff_vibrations_per_cm": [1458, 1466, 1921, 2982, 3077, 3132], "bonded_neighbours_Å": {"H95": "O100 1.26, Al105 1.74", "O100": "H95 1.26, Al105 1.76, In63 2.05", "Al105": "O94 1.72, O100 1.76, H95 1.74, C106 2.12, Cl110 2.13", "C106": "H107 1.09, H108 1.09, H109 1.10, Al105 2.12"}, "bader_charges_e": {"H95": 0.42, "O100": -1.43, "Al105": 2.52, "C106": -0.61}, "gap_eV": {"r²SCAN+rVV10": 2.2, "HSE06-D3(BJ)": 3.18}, "dipole_e_Å": -0.64, "other_bonds_since_the_reactants": "In63–Cl110 parted"}, {"state": "the path's end", "is": "a minimum", "energy_eV": 0.38, "lengths_Å": {"H95–C106": 1.1, "O100–H95": 2.42, "Al105–C106": 2.69}, "stiff_vibrations_per_cm": [1350, 1376, 1547, 1599, 2965, 3083, 3126, 3172], "bonded_neighbours_Å": {"H95": "C106 1.10", "O100": "Al105 1.67, In63 2.01", "Al105": "O100 1.67, O94 1.71, Cl110 2.11", "C106": "H108 1.09, H107 1.09, H109 1.09, H95 1.10"}, "bader_charges_e": {"H95": -0.01, "O100": -1.52, "Al105": 2.51, "C106": -0.06}, "gap_eV": {"r²SCAN+rVV10": 2.2, "HSE06-D3(BJ)": 3.32}, "dipole_e_Å": -0.56, "other_bonds_since_the_reactants": "In63–Cl110 parted"}, {"state": "the surface after the step", "is": "a minimum", "bonded_neighbours_Å": {"O100": "Al105 1.66, In63 2.02", "Al105": "O100 1.66, O94 1.71, Cl110 2.09"}, "bader_charges_e": {"O100": -1.53, "Al105": 2.5}, "gap_eV": {"r²SCAN+rVV10": 2.19, "HSE06-D3(BJ)": 3.31}, "band_edges_from_the_vacuum_eV": {"r²SCAN+rVV10": {"highest_filled": -7.01, "lowest_empty": -4.82}, "HSE06-D3(BJ)": {"highest_filled": -7.83, "lowest_empty": -4.52}}, "dipole_e_Å": -0.9, "other_bonds_since_the_reactants": "In63–Cl110 parted"}, {"state": "the leaving gas", "is": "a molecule of CH₄", "lengths_Å": {"H95–C106": 1.09}, "bonded_neighbours_Å": {"H95": "C106 1.09", "C106": "H109 1.09, H108 1.09, H95 1.09, H107 1.09"}, "bader_charges_e": {"H95": -0.01, "C106": 0.02}, "homo_lumo_gap_eV": {"r²SCAN+rVV10": 9.74, "HSE06-D3(BJ)": 10.18}}]}, "structures": {"about": "Positions in Å of the reacting groups and the atoms that hold them, with the vacuum along +z. The slab is periodic in its plane, so two bonded atoms may be printed a cell apart. The minima and saddles are r²SCAN+rVV10's.", "the path's start": "In63 12.60 13.48 16.15; O94 10.19 10.27 17.36; H95 12.88 12.55 18.59; O100 12.30 12.25 17.88; Al105 11.34 10.81 18.55; C106 10.68 11.36 20.30; H107 9.90 12.12 20.22; H108 11.47 11.78 20.93; H109 10.26 10.52 20.85; Cl110 12.87 9.24 18.66", "the saddle": "In63 12.70 13.47 16.20; O94 10.15 10.22 17.37; H95 11.65 12.44 18.89; O100 12.29 12.28 17.82; Al105 11.46 10.81 18.30; C106 10.82 11.97 19.95; H107 9.92 12.57 19.84; H108 11.44 12.39 20.75; H109 10.49 11.00 20.34; Cl110 12.75 9.21 18.88", "the path's end": "In63 12.71 13.43 16.21; O94 10.20 10.22 17.37; H95 10.93 12.31 19.70; O100 12.39 12.20 17.78; Al105 11.58 10.81 18.19; C106 10.15 11.78 20.26; H107 9.21 12.31 20.11; H108 10.44 11.78 21.31; H109 10.00 10.74 19.95; Cl110 12.60 9.31 19.27"}, "run_times": ["search for the lowest product with the learned potential PET-MAD and D3(BJ), 2 runs (110 to 115 atoms): 590 to 651 s each on 16 vCPUs (AMD EPYC).", "first guesses at the step's saddles with the learned potential PET-MAD and D3(BJ), 2 runs (110 to 115 atoms): 589 to 803 s each on 16 vCPUs (AMD EPYC).", "relaxations with a learned potential, and not DFT, 2 runs (105 to 110 atoms): 10 to 51 s each on one shared H100.", "checks of the proposed structures with the learned potential PET-MAD and D3(BJ), 3 runs (110 to 115 atoms): 52 to 164 s each on 8 vCPUs (AMD EPYC).", "r²SCAN+rVV10 relaxation in our DFT code, with the learned potential PET-MAD choosing the steps, 11 runs (105 to 110 atoms): 54 to 198 s each on 16 vCPUs (AMD EPYC, Intel Xeon).", "r²SCAN+rVV10 single point in our DFT code, with a search for lower electronic states, 16 runs (105 to 110 atoms): 60 to 683 s each on 16 vCPUs (AMD EPYC, Intel Xeon).", "r²SCAN+rVV10 relaxation of a molecule in our DFT code, with the learned potential PET-MAD choosing the steps, 3 runs (5 to 10 atoms): 15 to 26 s each on 8 vCPUs (AMD EPYC).", "r²SCAN+rVV10 single point of a molecule in our DFT code, with a search for lower electronic states, 3 runs (5 to 10 atoms): 17 to 47 s each on 8 vCPUs (AMD EPYC, Intel Xeon).", "search for the step's paths with the learned potential PET-MAD and D3(BJ) (110 atoms): 6,579 s on 16 vCPUs (AMD EPYC).", "searches for saddles and their ends with a learned potential, and not DFT, 3 runs (110 atoms): 40 to 554 s each on one shared H100.", "turning groups about their bonds, with no energies: 2 s on 4 vCPUs (AMD EPYC).", "r²SCAN+rVV10 search for saddles and their ends in our DFT code, with the learned potential PET-MAD choosing the steps (110 atoms): 2,780 s on 16 vCPUs (Intel Xeon).", "rev-vdW-DF2 single point in our DFT code, with a search for lower electronic states, 2 runs (105 to 110 atoms): 45 to 58 s each on 16 vCPUs (AMD EPYC).", "RPBE single point in our DFT code, with a search for lower electronic states, 2 runs (105 to 110 atoms): 44 to 61 s each on 16 vCPUs (Intel Xeon).", "HSE06-D3(BJ) single point in our DFT code, with a search for lower electronic states, 2 runs (105 to 110 atoms): 15 to 16 s each on one H100.", "ωB97M-V single point in our DFT code, with a search for lower electronic states, 2 runs (105 to 110 atoms): 26 s each on one H100.", "rev-vdW-DF2 single point of a molecule in our DFT code, with a search for lower electronic states (5 atoms): 15 s on 8 vCPUs (Intel Xeon).", "RPBE single point of a molecule in our DFT code, with a search for lower electronic states (5 atoms): 8 s on 8 vCPUs (Intel Xeon).", "HSE06-D3(BJ) single point of a molecule in our DFT code, with a search for lower electronic states (5 atoms): 15 s on 8 vCPUs (Intel Xeon).", "ωB97M-V single point of a molecule in our DFT code, with a search for lower electronic states (5 atoms): 51 s on 8 vCPUs (Intel Xeon).", "rev-vdW-DF2 single points on 3 structures in our DFT code, with a search for lower electronic states (110 atoms): 115 s on 16 vCPUs (AMD EPYC).", "RPBE single points on 3 structures in our DFT code, with a search for lower electronic states (110 atoms): 241 s on 16 vCPUs (Intel Xeon).", "HSE06-D3(BJ) single points on 3 structures in our DFT code, with a search for lower electronic states (110 atoms): 64 s on one H100.", "ωB97M-V single points on 3 structures in our DFT code, with a search for lower electronic states (110 atoms): 95 s on one H100.", "r²SCAN+rVV10 force constants by finite differences in our DFT code, 4 runs (105 to 110 atoms): 326 to 1,695 s each on 16 vCPUs (AMD EPYC, Intel Xeon).", "r²SCAN+rVV10 force constants by finite differences in our DFT code (5 atoms): 90 s on 8 vCPUs (Intel Xeon)."]}